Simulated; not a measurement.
{"formula": "Co4InSb12", "space_group": "Im-3", "property": "relaxed structure and formation energy", "method": {"name": "r²SCAN", "program": "dft", "known_error": "On compounds other than oxides and halides in our tests, it missed measured formation enthalpies by 0.06 eV per atom and volumes by 1.6% on average. Its competing phases and elements may have used any of our builds. Put on one zero, their energies agreed within 0.13 meV per atom in nine of ten, but about one magnetic run in fifty ended in another state."}, "notes": ["A learned potential took the relaxation's first steps, and DFT finished it. No distortion of lower symmetry was looked for, except any that an order of spins or orbitals brings, so the crystal may be unstable against one.", "The values with spin–orbit coupling rest on a further run, with no atom moved. All the others leave it out.", "The hull is built from a list of measured and predicted phases of these elements, in the same method. Most of those were relaxed by a learned potential and then loosely by DFT, which in a few left the potential's cell as it was.", "In our tests the cohesive energies of 22 transition metals missed by 0.4 eV per atom on average, and a compound carries its elements' errors in proportion.", "The states at the Fermi level are averaged over about 0.1 eV.", "Our list of phases has no other structure of this formula, so none was compared.", "r²SCAN puts the magnetic metals Cr, Fe and Co too low in energy beside many of their compounds, so one that has been made can seem unstable, most of all where that element is among its competing phases. In our tests, the formation energies of CoSb, Co₂P, Zr₂Co, HfCo₂, FeGe, FeSi and Cr₃Si lay about 0.1 to 0.2 eV per atom above measured ones, but those of Pt's alloys with Cr or Fe (CrPt₃, FePt, FePt₃ and Fe₃Pt) lay about as far below."], "caution": "Some of these results are doubtful; see the notes after them.", "structure": {"cell": {"a": 9.133}, "sites": [["Co", "8c", 0.25, 0.25, 0.25], ["In", "2a", 0, 0, 0], ["Sb", "24g", 0, 0.1592, 0.3345]], "relaxed_in": "r²SCAN", "before_relaxation": {"source": "a calculated one from the Alexandria database", "space_group": "Im-3", "cell": {"a": 9.189}, "sites": [["Co", "8c", 0.25, 0.25, 0.25], ["In", "2a", 0, 0, 0], ["Sb", "24g", 0, 0.1606, 0.3343]]}}, "values": {"formation_energy_eV_per_atom": -0.092, "energy_above_hull_meV_per_atom": 60, "cohesive_energy_eV_per_atom": 3.14, "band_gap_eV": 0.0, "states_at_fermi_level_per_eV_per_atom": 0.4, "unenhanced_sommerfeld_coefficient_mJ_per_K2_per_mol_of_atoms": 0.94, "density_g_per_cm3": 7.9, "volume_Å3_per_atom": 22.41, "magnetic_order": "none", "list_of_orders": [{"order": "parallel spins", "energy_meV_per_magnetic_atom": -1.5}, {"order": "no moments", "energy_meV_per_magnetic_atom": 0}], "formation_energy_with_spin_orbit_eV_per_atom": -0.088, "band_gap_with_spin_orbit_eV": 0.0, "states_at_fermi_level_with_spin_orbit_per_eV_per_atom": 0.4, "dimensions_of_bonding": 3, "is_polar": false, "nearest_neighbours_Å": {"Co–Sb": 2.55, "In–Sb": 3.38}, "neighbours": {"Co": "6 Sb at 2.55 Å [octahedron, angles 86 to 94°]", "In": "12 Sb at 3.38 Å [distorted icosahedron]", "Sb": "2 Co at 2.55 Å (127° apart), 2 Sb at 2.91 and 3.02 Å and 1 In at 3.38 Å"}, "shortest_distances_of_other_pairs_Å": {"Co–In": 3.95}, "lowest_mixture_of_other_formulas": [{"formula": "CoSb3", "space_group": "Im-3", "share_of_atoms": 0.863, "formation_energy_eV_per_atom": -0.142, "structure_is_from": "the Materials Project"}, {"formula": "InSb", "space_group": "F-43m", "share_of_atoms": 0.118, "formation_energy_eV_per_atom": -0.249, "structure_is_from": "the Materials Project"}, {"formula": "Co", "share_of_atoms": 0.02}], "energy_above_that_mixture_meV_per_atom": 60}, "notes_on_the_results": {"notes": ["The formation energy is relative to ferromagnetic fcc Co (lower in r²SCAN than its usual form), tetragonal In and rhombohedral Sb.", "This is the lowest state found from two collinear starts. The list's distances and energies, per Co, are from rougher runs with fewer k-points, on the structure relaxed from parallel spins. With the two compared states relaxed and with the full k-points, none of them keeps its moments."]}, "run_times": {"relaxation_and_ground_state": ["The learned potential PET-OMat, first guess at the structure, which DFT may not use (17 atoms): 6 s on 4 vCPUs (AMD EPYC).", "r²SCAN single point, 4 runs (17 atoms): from 14 s (5×5×5 k-mesh, light settings) to 35 s (3×3×3 k-mesh, spin-polarised) on 4 vCPUs (Intel Xeon), summing to 1.7 min.", "r²SCAN relaxation, 4 runs (17 atoms): from 9 s (5×5×5 k-mesh, 5 steps) to 44 s (256 k-points, spin-polarised, 3 steps) on 16 vCPUs (Intel Xeon), summing to 1.7 min.", "r²SCAN single point with band energies (17 atoms, 5×5×5 k-mesh, bands at 43 k-points): 18 s on 16 vCPUs (Intel Xeon).", "r²SCAN single point with density of states (17 atoms, 4×4×4 k-mesh, 8×8×8 k-mesh for the density of states): 10 s on 16 vCPUs (Intel Xeon).", "r²SCAN+SOC single point with density of states (17 atoms, 4×4×4 k-mesh, 8×8×8 k-mesh for the density of states): 31 s on 16 vCPUs (Intel Xeon).", "Together these used 50 vCPU-minutes."]}}